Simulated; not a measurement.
{"formula": "CaAg2SiS4", "space_group": "I222", "property": "Pockels effect", "method": {"name": "r²SCAN perturbation theory for χ⁽²⁾, the Raman tensors, the Born charges and the vibrations at Γ, in a clamped cell at 0 K and at low optical frequency", "program": "The DFT code, with our own scripts for combining those by Veithen, Gonze and Ghosez's formula", "known_error": "In our tests on three crystals whose gaps in r²SCAN are under 1.5 eV, CdSe's r was 0.9 times the measured one, GaAs's 1.4 times, and CuCl's had the wrong sign."}, "notes": ["r is in Voigt's notation, with x, y and z along a, b and c. Symmetry gives the entries that aren't listed, and all change sign in the inverted crystal.", "Each largest value is over all polarisations of the light and directions of the field. The field's sense, which isn't given, is the one that makes r positive, and its parts' signs follow that.", "A field E changes the refractive index n by −n³rE/2.", "A direction in square brackets is a lattice vector's.", "The remaining notes are on the crystal's structure and ground state.", "r²SCAN puts Cu's and Ag's filled d levels too high, so such a compound's gap is typically 0.6 to 1.1 eV too narrow, and can close."], "values": {"largest_r_pm_per_V": 2.36, "largest_n3r_pm_per_V": 33.2, "largest_n3r_over_the_permittivity_along_the_field_pm_per_V": 1.98, "of_the_largest_r": {"light_polarised": "along [110]", "field": "along c", "electrons_part_pm_per_V": 0.28, "ions_part_pm_per_V": 2.08, "clamped_permittivity_along_the_field": 18.3, "vibrations_that_give_most": [{"frequency_cm-1": 90, "part_pm_per_V": 1.37, "kinetic_energy": "41% on Ag, 28% on Ca and 25% on S"}, {"frequency_cm-1": 99, "part_pm_per_V": 0.31, "kinetic_energy": "60% on Ag, 18% on Ca and 15% on S"}, {"frequency_cm-1": 291, "part_pm_per_V": 0.3, "kinetic_energy": "81% on S and 10% on Si"}]}, "of_the_largest_n3r_over_the_permittivity": {"light_polarised": "at θ = 61° from z and φ = 40° from x", "field": "at θ = 56° from z and φ = 58° from x", "refractive_index": 2.438, "r_pm_per_V": 1.87, "electrons_part_pm_per_V": 0.3, "ions_part_pm_per_V": 1.57, "clamped_permittivity_along_the_field": 13.7, "vibrations_that_give_most": [{"frequency_cm-1": 90, "part_pm_per_V": 0.58, "kinetic_energy": "41% on Ag, 28% on Ca and 25% on S"}, {"frequency_cm-1": 75, "part_pm_per_V": 0.27, "kinetic_energy": "67% on Ca, 21% on Ag and 11% on S"}]}, "r_pm_per_V": {"r63": 2.36, "r41": 1.66, "r52": 1.03}, "electrons_parts_pm_per_V": {"r63": 0.28, "r41": 0.29, "r52": 0.24}, "ions_parts_pm_per_V": {"r63": 2.08, "r41": 1.37, "r52": 0.79}, "refractive_indices_for_light_polarised": {"along a": 2.531, "along b": 2.297, "along c": 2.482}}, "structure": {"cell": {"a": 6.815, "b": 7.096, "c": 7.027}, "sites": [["Ag", "4g", 0, 0.2876, 0], ["Ca", "2b", 0.5, 0, 0], ["Si", "2c", 0, 0, 0.5], ["S", "8k", 0.1801, 0.1734, 0.3242]], "relaxed_in": "r²SCAN", "starting_structure": "a calculated one, made by putting other elements into a structure from the Materials Project or the Crystallography Open Database and relaxing it with the learned potential PET-OMat"}, "ground_state": {"method": "r²SCAN", "program": "dft", "energy_above_hull_meV_per_atom": 32, "magnetic_order": "none"}, "notes_on_the_results": {"notes": ["The electrons' response keeps r²SCAN's own gap, which is about 0.9 eV on its k-mesh, though a mesh can miss the band edges. The cell is clamped, as above its acoustic resonances, so the part that a piezoelectric strain adds is left out.", "The product n³r is largest for about the same light and field as r."]}, "run_times": {"this_property": ["r²SCAN DFPT Raman tensors and χ⁽²⁾ with their ground state (8 atoms, 4×4×4 k-mesh, 6×6×6 k-mesh for the density and further k-points of its own for the field's response): 2.7 min on 16 vCPUs (AMD EPYC).", "r²SCAN DFPT Γ-point phonons, permittivity and Born charges with their ground state (8 atoms, 5×5×5 k-mesh, further k-points of its own for the field's response): 46 s on 16 vCPUs (Intel Xeon).", "Together these used 55 vCPU-minutes."]}}